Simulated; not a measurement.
{"property": "capture of carriers at a defect's level", "host": "monoclinic HfO₂", "formula": "HfO2", "space_group": "P2_1/c", "defect": "Ba on a site of Hf next to Nb on a site of Hf", "symbol": "Ba_Hf–Nb_Hf", "level": "(+1/0)", "series": ["Capture at the levels of Ba_Hf–Nb_Hf in monoclinic HfO₂", "Capture at the (+1/0) level of Ba_Hf in monoclinic HfO₂, alone and with a neighbouring defect", "Capture at the (+1/0) level of Nb_Hf in monoclinic HfO₂, alone and with a neighbouring defect"], "method": "Every value is calculated by DFT, and not measured, in our plane-wave PAW DFT code. Each is under its method's name: the screened hybrid HSE06; DD-r²SCAN, which is r²SCAN with a share of 1/ε∞ = 0.22 of unscreened exact exchange; the middle-range hybrid HISS; or plain r²SCAN, whose gap is too narrow. The cell has 144 sites, on r²SCAN's lattice, with one mean-value k-point and smooth cutoffs centred on 510 eV (HSE06 and HISS) and 540 eV (DD-r²SCAN and r²SCAN). Each charge's start came from a search of many sites, shapes and spins in r²SCAN and HSE06, on an earlier build. HSE06 relaxed those starts. To find two states that a downhill path joins, one charge's structure is then given the other charge and relaxed. Each method relaxed both states at those spins, and followed each along the line through the minima, with closed shells kept unpolarised. Lower electronic states were searched for at both minima's structures, and not at the other points. The points take a looser SCF tolerance than the default, which moved a test's energy by under 0.2 meV. Where the carrier leaves its orbital on the defect, the difference of the two curves is extended as a straight line. Levels have Kumagai and Oba's correction (Phys. Rev. B 89, 195205), and count from that method's own band edges. The ions beyond the cell are added, as a second vibration that a point charge displaces, to the relaxation energies, Huang–Rhys factors, light, barriers and cross-sections. Cross-sections follow Alkauskas, Yan and Van de Walle (Phys. Rev. B 90, 075202), on each method's anharmonic curves. All take HSE06's electron–phonon coupling with the bands within 26 meV of the edge, uncorrected for the cell's charge, and a point charge's Sommerfeld factor at HSE06's harmonic mean mass. That analysis is by our own code. There is no spin–orbit coupling, dispersion term, vibrational entropy or narrowing of the gap by vibrations.", "lab_check": {"result": "This kind missed most of the marks that were set before it was compared with measurements. Only its levels passed. The figures are HSE06's, mostly for Si, Ge and GaN, and no gate oxide or silicon nitride was checked.", "levels": "Passed in HSE06 and DD-r²SCAN, and missed in the other two. 55 of 57 were found, and missed by 0.13 eV on average (10% of the gap), and by up to 0.67. DD-r²SCAN's missed by 0.13, HISS's by 0.18 and r²SCAN's by 0.28. Differences within a host missed by 0.14 eV, which is 90% of their mean size, though those over 0.2 eV had the right sign in 93% of pairs. The only three in oxides (Ga₂O₃ and ZnO) were all about 0.4 eV too shallow (34 to 71% of their depth). HSE06's gaps of GaN and AlN are 8% too narrow, and the other hybrids' 5 to 16% too wide. Oxides' gaps may be further off.", "relaxation_energies": "Missed. 20 were too large by 0.17 eV on average (53% of the measured mean), as an offset and not a factor, and the other hybrids' were larger still. In GaN about 0.07 eV of that comes from how the measured ones are defined. Changes within a host were good to 28%, and those over 0.1 eV had the right sign in 96% of pairs. Ten phonon energies were 37% too low, largely as they leave out the ions beyond the cell.", "light": "Missed. All 16 energies were too low, by 0.45 eV on average (17%; DD-r²SCAN's missed by 12% and HISS's by 11%) and by up to 1.3 in ZnO, though changes over 0.2 eV within a host all had the right sign. Ten widths in GaN were within 11% on average, but their order was unreliable.", "cross_sections": "Missed badly. 30 of 44 got a value. The 16 that release under three times their relaxation energy were off by a median factor of 10, and by up to 10⁵. The other 14 were off by a median factor of about 6,000, and by up to 10¹⁰ or more, nearly all too low, as were all 7 at attractive centres.", "barriers": "Missed. The cross-sections' own had a value for only 11, which missed by 0.02 eV on average, or as much as their size. Of the 16 classical barriers on the curves, 8 were under 0.1 eV, and the rest were 0.12 to 2.3 eV. So a high barrier or a small cross-section here doesn't show that the real capture is slow."}, "known_error": "A random sample, of 69 levels of 25 defects, was repeated in HSE06 in a cell about twice as large, at one k-point. In gaps over 2 eV the levels moved by 0.3% of the gap on average, the relaxation energies by 1.5% of their mean and the barriers by 5% of theirs. In narrower gaps those were 1.3%, 7% and 27%, the last mostly in a few cases. Cross-sections typically moved under twofold, but at worst by over 10⁵ (in Ge). By the later, fuller set of those repeats, about one in nine distances between the minima, and one in seven Huang–Rhys factors, moved by 10% or more. Searching 26 crossings in all coordinates changed their barriers by about 20% of their mean, and lowered 5 by over 0.1 eV. In a small cell, VASP's HSE06 repeated 172 sums of the two relaxation energies to 0.3% of their mean in the wider gaps, and to 0.5% in the narrower. In one more it ended in another electronic state, and was 55% higher. A barrier that rests on an extended curve is rough. Searching 61 defects again, with three times the random moves, found a lower state at 7 of their 183 stable charges (4%).", "definitions": "Q is the mass-weighted distance along the straight line from the higher charge's minimum (x = 0) to the lower's (x = 1). A charge's relaxation energy is its energy at the other's structure above its own minimum. Its phonon energy is from the cell's curvature along Q about that minimum, and its Huang–Rhys factor counts the phonons in its relaxation. A barrier on the curves is the least classical energy at which the two states meet, with the carrier at its band's edge. Tunnelling or a crossing off the line can make a real activation energy far lower, and a repulsive centre's field adds to it. Marcus's is (released − λ)²/4λ, for the mean relaxation energy λ, where the two are within twofold. A capture is inverted if it releases more than the final charge's relaxation energy. Light's energies are vertical ones, between the level and that band's edge. They're given where they lie in the gap and both charges keep the carrier on the defect, and don't show that it glows. A width is at half height, for a Gaussian. It takes one vibration along the line for all those in the cell, and so is narrower than they would give wherever soft and stiff ones both take part. A cross-section is for direct capture by many phonons alone, into one final structure, and is the coefficient over √(3kT/m), with the density-of-states mass. It leaves out capture through excited or hydrogen-like states, other vibrations, Auger capture and light, so a real one can be far larger. The carrier is taken to be in its band, though many oxides trap holes by themselves. A host's atom between the sites, with an empty site beside it, has sometimes just swung aside by about 1 Å, with its bonds whole. A small v is a vacancy.", "notes_with_values_in_HSE06_unless_they_name_another_method": ["In this host HSE06 traps a hole with no defect, about 0.11 eV from its band's edge. So a defect binds one only by as much as its level is deeper than that.", "Some of these results are doubtful; see the notes after them."], "band_gap_eV": {"HSE06": 5.72, "DD-r²SCAN": 6.58, "HISS": 6.58, "r²SCAN": 4.59}, "level_above_valence_band_eV": {"HSE06": 1.45, "DD-r²SCAN": 1.77, "HISS": 2.05, "r²SCAN": 0.51}, "distance_between_the_minima_u½Å": {"HSE06": 4.7, "DD-r²SCAN": 4.47, "HISS": 4.51, "r²SCAN": 4.9}, "longest_move_of_an_atom_Å": {"HSE06": 0.45, "DD-r²SCAN": 0.42, "HISS": 0.43, "r²SCAN": 0.46}, "part_of_each_relaxation_energy_from_ions_beyond_the_cell_eV": 0.28, "states": [{"charge": 1, "net_spin_μB": 0, "structure_in_HSE06": "One Ba lies 0.55 Å from a 7-fold site of Hf, with 8 O at 2.38 to 3.05 Å. One Nb lies on a 7-fold site of Hf, with 7 O at 1.82 to 2.27 Å. One O lies between the sites, with 1 O at 1.45 Å, 3 Hf at 2.09 to 2.81 Å and 1 Ba at 2.68 Å. A 3-fold site of O is empty, 1.55 Å from the Ba, 4.00 Å from the Nb and 1.16 Å from the O.", "relaxation_energy_eV": {"HSE06": 2.19, "DD-r²SCAN": 2.33, "HISS": 2.79, "r²SCAN": 1.25}, "phonon_energy_meV": {"HSE06": 46, "DD-r²SCAN": 49, "HISS": 52, "r²SCAN": 40}, "Huang_Rhys_factor": {"HSE06": 45.0, "DD-r²SCAN": 45.0, "HISS": 52.0, "r²SCAN": 27.0}}, {"charge": 0, "net_spin_μB": 1, "structure_in_HSE06": "One Ba lies 0.37 Å from a 7-fold site of Hf, with 8 O at 2.39 to 3.29 Å. One Nb lies on a 7-fold site of Hf, with 7 O at 1.82 to 2.26 Å. Those two atoms are 3.95 Å apart.", "relaxation_energy_eV": {"HSE06": 3.54, "DD-r²SCAN": 3.62, "HISS": 3.42, "r²SCAN": 3.49}, "phonon_energy_meV": {"HSE06": 30, "DD-r²SCAN": 32, "HISS": 33, "r²SCAN": 27}, "Huang_Rhys_factor": {"HSE06": 110.0, "DD-r²SCAN": 110.0, "HISS": 98.0, "r²SCAN": 120.0}}], "electron_capture": {"reaction": "Ba_Hf–Nb_Hf(+1) + e⁻ → Ba_Hf–Nb_Hf(0)", "centre": "attractive", "energy_released_eV": {"HSE06": 4.27, "DD-r²SCAN": 4.81, "HISS": 4.52, "r²SCAN": 4.08}, "barrier_rests_on_an_extended_curve_in": "HSE06, DD-r²SCAN, HISS and r²SCAN", "barrier_on_the_curves_eV": {"HSE06": "0.0 to 0.2, by where the extension begins", "DD-r²SCAN": "0.0 to 0.3, by where the extension begins", "HISS": "0.0 to 0.1, by where the extension begins", "r²SCAN": "0.0 to 0.4, by where the extension begins"}, "Marcus's_barrier_eV": {"HSE06": 0.17, "DD-r²SCAN": 0.28, "HISS": 0.16}, "emitted_light_eV": {"HSE06": 0.72, "DD-r²SCAN": 1.19, "HISS": 1.11, "r²SCAN": 0.59}, "no_cross_section": "No usable electron–phonon coupling was obtained."}, "hole_capture": {"reaction": "Ba_Hf–Nb_Hf(0) + h⁺ → Ba_Hf–Nb_Hf(+1)", "centre": "neutral", "energy_released_eV": {"HSE06": 1.45, "DD-r²SCAN": 1.77, "HISS": 2.05, "r²SCAN": 0.51}, "Marcus's_barrier_eV": {"HSE06": 0.17, "DD-r²SCAN": 0.12, "HISS": 0.09}, "absorbed_light_that_frees_the_carrier_eV": {"HSE06": 5.0, "DD-r²SCAN": 5.39, "HISS": 5.47, "r²SCAN": 4.0}, "no_cross_section": "No usable electron–phonon coupling was obtained."}, "agreement_between_methods": {"the_level_lies": {"in the gap's lower half": "HSE06, DD-r²SCAN, HISS and r²SCAN"}, "the_electron's_capture_is": {"inverted": "HSE06, DD-r²SCAN, HISS and r²SCAN"}, "the_hole's_capture_is": {"not inverted": "HSE06, DD-r²SCAN, HISS and r²SCAN"}, "range_of_λ_among_the_hybrids_as_percent_of_its_mean": 8}, "atoms_in_HSE06": {"orbital_that_takes_the_carrier": "By Löwdin's projections at x = 0.5 and one k-point, which can make like atoms differ, it has 45% on O2 (mostly p) and 40% on O1 (mostly p), and 1% on the half of the atoms that is furthest from the defect.", "bonds_and_near_distances_that_change_most_Å_from_+1_to_0": ["O2–O1 1.446 → 2.042", "Ba1–O1 2.683 → 2.428", "O11–Ba1 3.051 → 3.288", "Hf3–O2 2.286 → 2.136", "O12–Ba1 3.377 → 3.518", "O13–Ba1 2.800 → 2.661"], "columns": "atom | place at x = 0, in Å from the defect's middle | move to x = 1, in Å | moments at x = 0 and 1, in μB | Bader charges likewise", "nearest_atoms": ["Nb1 | 0.94 2.70 -0.53 | 0.01 -0.01 0.00 | 0.00 0.00 | 2.91 2.91", "Ba1 | -1.53 -0.31 -0.21 | -0.17 0.08 0.01 | 0.00 0.04 | 1.59 1.58", "O1 | 0.83 -1.33 0.56 | -0.33 0.21 -0.21 | 0.00 0.42 | -0.77 -1.10", "O2 | 2.12 -1.34 1.22 | 0.17 -0.06 0.06 | 0.00 0.48 | -0.73 -1.07", "O3 | -0.65 1.84 -0.79 | 0.01 0.01 -0.01 | 0.00 0.00 | -1.20 -1.20", "O4 | -0.14 4.16 0.13 | 0.01 0.00 0.00 | 0.00 0.00 | -1.28 -1.29", "O5 | 2.49 3.72 -1.47 | 0.00 -0.01 0.00 | 0.00 0.00 | -1.36 -1.37", "Hf1 | 0.97 -2.89 -0.81 | 0.00 0.12 0.12 | 0.00 0.00 | 2.73 2.75", "O6 | 0.28 3.26 -2.43 | 0.00 0.00 -0.02 | 0.00 0.00 | -1.31 -1.32", "O7 | 1.54 1.24 0.84 | 0.06 0.04 0.00 | 0.00 0.00 | -1.36 -1.36", "Hf2 | 0.47 -0.32 2.39 | 0.06 -0.07 -0.11 | 0.00 0.00 | 2.71 2.73", "O8 | 2.06 3.68 1.10 | 0.01 0.02 0.00 | 0.00 0.00 | -1.38 -1.38", "O9 | 1.99 1.08 -1.72 | -0.01 -0.01 0.00 | 0.00 0.00 | -1.40 -1.39", "O10 | -2.81 -1.66 -1.70 | -0.01 -0.02 -0.02 | 0.00 0.00 | -1.38 -1.38", "O11 | 0.06 -1.82 -2.33 | 0.05 -0.06 -0.06 | 0.00 0.00 | -1.38 -1.38", "O12 | -0.88 -3.57 -0.78 | 0.03 -0.02 -0.01 | 0.00 0.00 | -1.37 -1.37", "O13 | -3.58 1.18 0.99 | -0.03 0.01 0.01 | 0.00 0.00 | -1.39 -1.40", "Hf3 | 2.74 -3.08 2.57 | 0.01 0.03 -0.01 | 0.00 0.01 | 2.76 2.76"]}, "curves_in_HSE06": {"columns": "x | Q in u½Å | the cell's energy in eV above its own minimum, of Ba_Hf–Nb_Hf(+1) | of Ba_Hf–Nb_Hf(0). Brackets mark a point that the curve leaves out, as one charge's electrons are changing their state there or before it, and a dash one that wasn't obtained.", "points": ["-0.54 | -2.53 | 2.652 | (5.917)", "-0.42 | -1.98 | 1.442 | (4.707)", "-0.30 | -1.40 | 0.630 | (3.893)", "-0.19 | -0.90 | 0.236 | (3.498)", "0.00 | 0.00 | 0.000 | (3.257)", "0.25 | 1.18 | 0.271 | 1.968", "0.50 | 2.35 | 0.855 | 0.770", "0.75 | 3.53 | 1.465 | 0.170", "1.00 | 4.70 | 1.909 | 0.000", "1.22 | 5.74 | (2.171) | 0.107", "1.53 | 7.21 | (2.509) | 0.549", "1.89 | 8.91 | (3.100) | 1.331", "2.34 | 10.99 | – | 2.740"]}, "host_crystal": {"primitive_cell_Å": ["5.1136 0.0000 -0.0068", "0.0000 5.1816 0.0000", "-0.8647 0.0000 5.2237"], "supercell_matrix": [[-1, 2, -1], [1, 2, 1], [2, -1, -1]], "nearest_image_Å": 12.4, "means_over_directions_in_r²SCAN": {"optical_permittivity": 4.55, "static_permittivity": 17.6, "mean_longitudinal_optical_phonon_meV": 83}, "masses_of_one_band_and_valley_in_HSE06": {"electron": {"density_of_states": 1.6, "harmonic_mean": 1.3}, "hole": {"density_of_states": 3.1, "harmonic_mean": 2.7}}}, "notes_on_the_results": {"notes_with_values_in_HSE06_unless_they_name_another_method": ["At the other charge's structure Ba_Hf–Nb_Hf(+1) has a lower electronic state than the one whose values are given: by 0.49 eV in HSE06 (net spin 0 μB), 0.60 eV in DD-r²SCAN (net spin 0 μB), 0.61 eV in HISS (net spin 0 μB) and 0.36 eV in r²SCAN (net spin 2 μB).", "Ba_Hf–Nb_Hf(0) is never the lowest charge (a negative U), by at least 0.05 eV: +1 and -1 are equal at 1.41 eV from the valence band's edge.", "In HSE06, DD-r²SCAN, HISS and r²SCAN the carrier changes its orbital on the defect between the minima. The curves keep to one orbital, so barriers beyond that change are less sure.", "In r²SCAN the relaxation energy of Ba_Hf–Nb_Hf(+1) is from a calculated point that the curves leave out, where the carrier has partly spread. The extended curve passes above it, at 1.47 eV, since the spreading lowers that point and the extension can overshoot."]}, "run_times": ["HSE06 relaxation and search for lower electronic states in our DFT code, 3 runs (144 atoms): 31 to 51 s each on one H100.", "HSE06 in our DFT code: both charges' relaxations, the points of both curves, and the searches for lower electronic states (144 atoms): 320 s on one H100.", "HSE06 relaxation of the perfect supercell, and band edges in the primitive cell, in our DFT code (144 atoms): 19 s on one H200.", "HSE06 electron–phonon couplings with the band edges in our DFT code (144 atoms): 78 s on one H100.", "DD-r²SCAN in our DFT code: both charges' relaxations, the points of both curves, and the searches for lower electronic states (144 atoms): 501 s on one H100.", "DD-r²SCAN relaxation of the perfect supercell, and band edges in the primitive cell, in our DFT code (144 atoms): 17 s on one H200.", "HISS in our DFT code: both charges' relaxations, the points of both curves, and the searches for lower electronic states (144 atoms): 407 s on one H100.", "HISS relaxation of the perfect supercell, and band edges in the primitive cell, in our DFT code (144 atoms): 49 s on one H200.", "r²SCAN in our DFT code: both charges' relaxations, the points of both curves, and the searches for lower electronic states (144 atoms): 1,633 s on 32 vCPUs (AMD EPYC 9755).", "r²SCAN relaxation of the perfect supercell, and band edges in the primitive cell, in our DFT code (144 atoms): 20 s on 32 vCPUs (AMD EPYC)."]}